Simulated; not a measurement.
{"formula": "C18H36La2O18S6", "space_group": "P-1", "property": "relaxed structure and formation energy", "method": {"name": "r²SCAN+rVV10", "program": "dft", "known_error": "On molecular and organic crystals with hydrogen in our tests, none with a Hubbard U, it put 14 formation energies 0.1 eV per atom below their measured enthalpies, and made volumes 5% too small, on average. Its competing phases and elements may have used any of our builds. Put on one zero, their energies agreed within 0.13 meV per atom in nine of ten, but about one magnetic run in fifty ended in another state."}, "notes": ["The hull is built from a list of measured and predicted phases of these elements, in the same method. Most of those were relaxed by a learned potential and then loosely by DFT, which in a few left the potential's cell as it was.", "The formation energy leaves out zero-point energy, which matters with so much hydrogen.", "An organic compound can lie far above the hull and still keep, since its bonds change only over high barriers.", "The groups are judged by their atoms' distances, and leave out bonds to metals.", "A label such as H1 counts that element's sites, in the structure's order.", "Our list of phases has no other structure of this formula, so none was compared.", "The gap in r²SCAN+rVV10 is typically 20 to 30% too narrow, by our tests."], "caution": "Some of these results are doubtful; see the notes after them.", "structure": {"cell": {"a": 8.07, "b": 8.529, "c": 13.413, "alpha": 103.35, "beta": 94.94, "gamma": 116.42}, "sites": [["La", "2i", 0.0405, 0.2734, 0.4967], ["H", "2i", -0.013, 0.3323, 0.9765], ["H", "2i", 0.0157, 0.265, 0.7941], ["H", "2i", 0.0521, 0.2427, 0.0707], ["H", "2i", 0.1793, 0.7022, 0.8287], ["H", "2i", 0.2055, 0.3735, 0.2278], ["H", "2i", 0.2439, 0.2894, 0.7928], ["H", "2i", 0.3217, 0.5468, 0.9878], ["H", "2i", 0.286, 0.8815, 0.7722], ["H", "2i", 0.2897, 0.9092, 0.0049], ["H", "2i", 0.2894, 0.902, 0.3334], ["H", "2i", 0.3385, 0.0908, 0.5654], ["H", "2i", 0.3565, 0.1783, 0.4342], ["H", "2i", 0.3709, 0.045, 0.2686], ["H", "2i", 0.3987, 0.4408, 0.0662], ["H", "2i", 0.4123, 0.9686, 0.6086], ["H", "2i", 0.4438, 0.5396, 0.2777], ["H", "2i", 0.4779, 0.3608, 0.5259], ["H", "2i", 0.469, 0.8865, 0.0771], ["C", "2i", 0.0229, 0.0335, 0.6946], ["C", "2i", 0.099, 0.1929, 0.7942], ["C", "2i", 0.0951, 0.3009, 0.0069], ["C", "2i", 0.2447, 0.5859, 0.3583], ["C", "2i", 0.2345, 0.6154, 0.6812], ["C", "2i", 0.2862, 0.4735, 0.0464], ["C", "2i", 0.3008, 0.5219, 0.2583], ["C", "2i", 0.2886, 0.7608, 0.785], ["C", "2i", 0.4406, 0.9763, 0.0404], ["O", "2i", 0.0211, 0.1248, 0.3016], ["O", "2i", 0.0086, 0.067, 0.6073], ["O", "2i", 0.1236, 0.612, 0.6066], ["O", "2i", 0.1742, 0.6923, 0.3656], ["O", "2i", 0.2729, 0.5219, 0.4303], ["O", "2i", 0.2898, 0.498, 0.6714], ["O", "2i", 0.2995, 0.9766, 0.5837], ["O", "2i", 0.351, 0.254, 0.5008], ["O", "2i", 0.3797, 0.0293, 0.3386], ["S", "2i", 0.0893, 0.112, 0.9083], ["S", "2i", 0.2847, 0.6342, 0.1617], ["S", "2i", 0.4793, 0.1777, 0.143]], "relaxed_in": "r²SCAN+rVV10", "before_relaxation": {"source": "a measured one from the Crystallography Open Database", "space_group": "P-1", "cell": {"a": 8.274, "b": 8.675, "c": 13.565, "alpha": 103.47, "beta": 95.6, "gamma": 117.31}, "sites": [["La", "2i", 0.0426, 0.278, 0.4977], ["H", "2i", 0.0015, 0.2806, 0.9766], ["H", "2i", 0.0224, 0.2405, 0.8002], ["H", "2i", 0.0931, 0.2307, 0.0615], ["H", "2i", 0.1988, 0.7236, 0.8199], ["H", "2i", 0.2178, 0.3875, 0.2295], ["H", "2i", 0.2266, 0.2983, 0.7872], ["H", "2i", 0.2817, 0.5261, 0.99], ["H", "2i", 0.3051, 0.8774, 0.7702], ["H", "2i", 0.3092, 0.9165, 0.0007], ["H", "2i", 0.311, 0.928, 0.332], ["H", "2i", 0.33, 0.064, 0.565], ["H", "2i", 0.354, 0.201, 0.454], ["H", "2i", 0.36, 0.033, 0.285], ["H", "2i", 0.3829, 0.4722, 0.0685], ["H", "2i", 0.407, 0.97, 0.595], ["H", "2i", 0.414, 0.5657, 0.2679], ["H", "2i", 0.456, 0.346, 0.524], ["H", "2i", 0.4581, 0.8974, 0.0696], ["C", "2i", 0.0352, 0.0412, 0.6923], ["C", "2i", 0.1117, 0.1981, 0.7917], ["C", "2i", 0.1146, 0.2816, 0.0044], ["C", "2i", 0.23, 0.5798, 0.3551], ["C", "2i", 0.2417, 0.6236, 0.6782], ["C", "2i", 0.2669, 0.4696, 0.0449], ["C", "2i", 0.2801, 0.5199, 0.2541], ["C", "2i", 0.2954, 0.7677, 0.782], ["C", "2i", 0.4393, 0.9796, 0.0383], ["O", "2i", 0.0074, 0.1157, 0.3063], ["O", "2i", 0.0168, 0.0743, 0.606], ["O", "2i", 0.1318, 0.6193, 0.604], ["O", "2i", 0.1604, 0.6829, 0.3642], ["O", "2i", 0.2643, 0.5172, 0.4246], ["O", "2i", 0.2945, 0.5093, 0.6686], ["O", "2i", 0.3004, 0.9752, 0.5746], ["O", "2i", 0.3518, 0.2655, 0.5006], ["O", "2i", 0.3793, 0.0276, 0.3403], ["S", "2i", 0.1576, 0.1352, 0.9025], ["S", "2i", 0.2169, 0.5969, 0.1534], ["S", "2i", 0.4838, 0.1785, 0.1411]]}}, "values": {"formation_energy_eV_per_atom": -0.789, "energy_above_hull_meV_per_atom": 95, "cohesive_energy_eV_per_atom": 4.55, "band_gap_eV": 3.99, "gap_is_direct": true, "least_direct_gap_eV": 3.99, "density_g_per_cm3": 2.14, "volume_Å3_per_atom": 9.82, "magnetic_order": "none", "covalent_groups_of_non_metals_per_formula_unit": {"C6H8O4S2": 3, "H2O": 6}, "dimensions_of_bonding": 3, "is_polar": false, "nearest_neighbours_Å": {"H–O": 0.98, "H–C": 1.09, "C–O": 1.25, "C–S": 1.81, "La–O": 2.47}, "neighbours": {"La": "10 O at 2.47 to 2.75 Å", "H1, H2, H3, H4, H5, H6, H7, H8, H9, H14, H16 and H18": "1 C at 1.09 to 1.10 Å", "H10, H11, H15 and H17": "1 O at 0.98 Å, facing 1 O at 1.75 to 1.79 Å (O–H···O 156 to 175°)", "H12": "1 O at 0.99 Å, facing 1 O at 1.67 Å (O–H···O 168°)", "H13": "1 O at 0.98 Å, facing 1 S at 2.27 Å (O–H···S 155°)", "C1, C4 and C5": "2 O at 1.25 to 1.28 Å (121 to 125° apart) and 1 C at 1.51 Å", "C2, C3, C6, C7, C8 and C9": "2 H at 1.09 to 1.10 Å (106 to 109° apart), 1 C at 1.51 to 1.52 Å and 1 S at 1.81 to 1.82 Å (C–C–S 110 to 115°)", "O1, O4, O5 and O6": "1 C at 1.25 to 1.26 Å and 1 La at 2.53 to 2.69 Å", "O2 and O3": "1 C at 1.27 to 1.28 Å and 2 La at 2.47 to 2.75 Å", "O7 and O8": "2 H at 0.98 to 0.99 Å (105 to 109° apart) and 1 La at 2.54 to 2.58 Å", "O9": "2 H at 0.98 Å (109° apart)", "S1, S2 and S3": "2 C at 1.81 to 1.82 Å (99 to 101° apart)"}, "shortest_distances_of_other_pairs_Å": {"La–C": 3.0}, "lowest_mixture_of_other_formulas": [{"formula": "H2O", "space_group": "R-3", "share_of_atoms": 0.675, "formation_energy_eV_per_atom": -1.067, "structure_is_from": "the Materials Project"}, {"formula": "C", "share_of_atoms": 0.225}, {"formula": "LaS2", "space_group": "Pnma", "share_of_atoms": 0.075, "formation_energy_eV_per_atom": -2.184, "structure_is_from": "the Materials Project"}, {"formula": "S", "share_of_atoms": 0.025}], "energy_above_that_mixture_meV_per_atom": 95}, "measured": ["The calculation began from the structure of COD 7215852 (Zhuang et al., CrystEngComm, 2014, doi:10.1039/C4CE00573B)."], "notes_on_the_results": {"notes": ["DFT reaches this structure both by itself and after a learned potential has taken the relaxation's first steps. No distortion of lower symmetry was looked for, except any that an order of spins or orbitals brings, so the crystal may be unstable against one.", "The crystal's relaxation moved far from the starting structure.", "Through its 10 O, La shares edges with 2 La. That count leaves out C and S.", "The formation energy is relative to double hcp La, H₂ molecules, graphite, O₂ molecules and orthorhombic S₈.", "No moments survive from a start with parallel spins.", "The band gap is direct, at the zone-boundary point k = (0, 0.5, 0). The valence bands are as high at the zone-boundary point k = (0, 0.5, −0.5), to within 0.01 eV. Here k is in the reciprocal axes of the conventional cell."]}, "run_times": {"relaxation_and_ground_state": ["The learned potential PET-MAD, first guess at the structure, which DFT may not use (80 atoms): 56 s on 4 vCPUs (Intel Xeon).", "r²SCAN+rVV10 single point, 2 runs (80 atoms, 12 k-points, spin-polarised): 16 to 20 s each on 16 vCPUs (AMD EPYC).", "r²SCAN+rVV10 relaxation, 4 runs (80 atoms): from 15 s (12 k-points, 5 steps) to 61 s (12 k-points, 16 steps) on 16 vCPUs (AMD EPYC), summing to 2.7 min.", "r²SCAN+rVV10 single point with band energies, 3 runs (80 atoms, 18 k-points): from 24 s (bands at 30 k-points) to 60 s (bands at 95 k-points) on 16 vCPUs (AMD EPYC), summing to 1.9 min.", "Together these used 87 vCPU-minutes."]}}